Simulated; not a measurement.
{"formula": "CsYSn2Cl8", "space_group": "P-1", "property": "Mössbauer parameters", "of": {"nucleus": "119Sn"}, "method": {"name": "r²SCAN+rVV10", "program": "dft", "known_error": "In our tests its isomer shifts missed 27 measured ones by 0.12 mm/s on average, and its splittings were typically a quarter off, and too large for tin(II)."}, "notes": ["The parameters are for atoms at rest. Velocities are for the γ ray of 23.87 keV. The splitting has the sign of eQVzz, for the excited level's tabulated quadrupole moment Q of −132 mb (Stone, IAEA, INDC(NDS)-0833, 2021).", "The isomer shift is against CaSnO₃ or SnO₂, from the density at the nucleus by a straight line that is fitted to the measured shifts of 27 sites. How well it ranks similar crystals hasn't been tested.", "Spin–orbit coupling is left out, which can move the gradients at and beside Sn. In our tests it moved some heavy elements' by next to nothing, and Bi's in Bi₂Se₃ by over half.", "The remaining notes are on the crystal's structure and ground state.", "The gap of a halide in r²SCAN+rVV10 is typically 25 to 35% too narrow, by our tests."], "caution": "The crystal's structure or ground state is in some doubt; see the notes after the results.", "structure": {"cell": {"a": 6.033, "b": 6.539, "c": 9.601, "alpha": 80.28, "beta": 85.75, "gamma": 90.34}, "sites": [["Cs", "1a", 0, 0, 0], ["Y", "1b", 0, 0, 0.5], ["Sn", "2i", 0.5227, 0.5237, 0.2497], ["Cl", "2i", 0.2443, 0.8611, 0.3029], ["Cl", "2i", 0.2564, 0.3457, 0.4659], ["Cl", "2i", 0.259, 0.8501, 0.7026], ["Cl", "2i", 0.2378, 0.4425, 0.0898]], "relaxed_in": "r²SCAN+rVV10", "starting_structure": "a calculated one from the Alexandria database"}, "values": {"sites": {"Sn": {"isomer_shift_mm_per_s": 3.78, "quadrupole_splitting_mm_per_s": 1.42, "Vzz_1e21_V_per_m2": -16.9, "asymmetry": 0.3, "Vzz_axis": "at 25° to its shortest bond (to Cl)"}}}, "ground_state": {"method": "r²SCAN+rVV10", "program": "dft", "energy_above_hull_meV_per_atom": 68, "magnetic_order": "none"}, "notes_on_the_results": {"notes": ["By Löwdin's projections, Sn's valence shell holds 1.86 s and 1.39 p electrons, of which the p orbital along the axis of Vzz holds 0.55 electrons, and the two across it 0.42 each on average. These counts move charge from anions to cations, so they compare only between sites with like neighbours, and to about 0.03 electron. In our tests an imbalance of under 0.2 electron followed the gradient poorly. In a few test crystals an s electron was worth about +3.6 mm/s of shift, and a p electron −0.4.", "The remaining notes are on the crystal's structure and ground state.", "The crystal's relaxation moved far from the starting structure."]}, "run_times": {"this_property": ["r²SCAN+rVV10 single point with electric field gradients (12 atoms, 120 k-points): 6 s on 16 vCPUs (AMD EPYC).", "r²SCAN+rVV10 single point (12 atoms, 120 k-points): 32 s on 16 vCPUs (Intel Xeon).", "Together these used 10 vCPU-minutes."]}}